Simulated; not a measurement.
{"formula": "MgZnSe2", "space_group": "R3m", "property": "point defect", "of": {"defect": "Mg vacancy"}, "method": {"name": "r²SCAN+rVV10 supercell at one k-point, searched from several starting structures in PBEsol, corrected for its size, and set against HSE06's band edges", "program": "VASP 6.6.1, with our DFT code for the band edges and the permittivity, and pydefect 0.10.1 for the correction", "known_error": "This sort of defect wasn't checked systematically, but donors' levels deeper than 0.1 eV were 0.4 eV from measured ones on average, and anion vacancies' 0.6 eV, and localised holes were up to 0.8 eV too deep; formation energies were 0.5 eV off for Schottky and Frenkel pairs, nearly all in halides, and a like calculation of neutral oxygen vacancies was 0.8 eV off."}, "notes": ["Charges from +4 to −2 were calculated, in a supercell of 48 atoms whose images lie 10.8 Å apart. There, at one mean-value k-point, away from Γ, VASP relaxed 46 defect structures with PBEsol, and then, with r²SCAN+rVV10, the best at each charge that the defect held. A relaxation stops, often at its first step in the second functional, once it is predicted to gain under 4 meV more in the first or 8 meV in the second, and that gain is counted. One that runs out of steps may have up to 50 meV left. The size correction (after Kumagai and Oba) uses a static permittivity of 7.7 to 8.2 by axis.", "At a charge of 0 or above, the vacancy's holes can bond the anions around it in many ways. So further starting structures brought those anions together, or moved one towards the empty site. The most promising new structures, if any, were also relaxed in r²SCAN+rVV10, and count where it finds them clearly lower. A still lower one isn't ruled out.", "The remaining notes are on the crystal's structure and ground state.", "The gap in r²SCAN+rVV10 is typically 20 to 30% too narrow, by our tests."], "caution": "Some of these results are doubtful; see the notes after them.", "values": {"host_band_gap_eV": 2.77, "stable_charges": [2, -1, -2], "transition_levels": [{"charges": "+2/-1", "above_valence_band_eV": null, "below_conduction_band_eV": null}, {"charges": "-1/-2", "above_valence_band_eV": 1.61, "below_conduction_band_eV": 1.16, "kind": "hole localised at the defect"}], "formation_energy_with_fermi_level_at_valence_band_top_eV": {"+3": 1.31, "+2": 1.28, "0": 2.52, "-1": 2.94, "-2": 4.54}, "formation_energy_with_fermi_level_in_mid_gap_eV": 1.55, "growth_for_these_energies": {"favours_the_defect": "most", "chemical_potentials_from_elements_at_0_K_eV": {"Mg": -2.88}, "in_equilibrium_with": ["the phases into which the crystal would decompose, in its place", "solid MgSe from the Materials Project", "solid MgSe₂ from the Materials Project"]}, "opposite_growth": {"chemical_potentials_from_elements_at_0_K_eV": {"Mg": -1.29}, "in_equilibrium_with": ["the phases into which the crystal would decompose, in its place", "elemental Zn", "solid MgSe from the Materials Project", "solid ZnSe from the Materials Project"], "adds_to_formation_energy_eV": 1.59}, "unpaired_electrons": {"+2": 0, "-1": 1, "-2": 0}, "capture_of_a_carrier": {"charge_before": -1, "captures": "electron", "zero_phonon_line_eV": 1.16, "relaxation_energy_eV": 0.45, "mean_phonon_energy_meV": 26, "huang_rhys_factor": 17.6, "classical_barrier_to_nonradiative_capture_eV": 0.27, "emission_peak_if_radiative_eV": 0.7, "emission_width_at_300_K_eV": 0.37}}, "structure": {"cell": {"a": 4.084, "c": 20.106}, "sites": [["Mg", "3a", 0, 0, 0], ["Zn", "3a", 0, 0, 0.5001], ["Se", "3a", 0, 0, 0.1279], ["Se", "3a", 0, 0, 0.6216]], "relaxed_in": "r²SCAN+rVV10", "starting_structure": "a calculated one from the Alexandria database"}, "ground_state": {"method": "r²SCAN+rVV10", "program": "our DFT code", "energy_above_hull_meV_per_atom": 32, "magnetic_order": "none"}, "notes_on_the_results": {"notes": ["Aligned by the mean electrostatic potential, HSE06's valence-band top lies 0.33 eV below r²SCAN+rVV10's, and its conduction-band bottom 0.21 eV above r²SCAN+rVV10's, whose gap is 2.22 eV with the supercell's settings. Unless it is said below, a deep level stays put while those edges move, so its depth changes by that edge's shift.", "The level (+2/−1) isn't settled, since if the localised hole comes out too deep, it comes out too near the valence band. The crossing (+2/−2) doesn't depend on that, and lies 0.82 eV above the valence-band top. At the level (−1/−2) the hole is localised on a single Se (one with 2 Mg and 1 Zn neighbours). Its energy is taken from the orbital that it empties, in the distorted cell with that orbital filled, since r²SCAN would spread it out, and moves with the valence-band top from r²SCAN to HSE06.", "At a charge of −2, its 4 nearest Se (at first 2.53 to 2.57 Å away) move about 0.15 Å inwards. At a charge of +2, one Se atom nearby moves 3.2 Å, into the empty site, and then has 3 Se at 2.55 to 2.58 Å. At a charge of −1 the defect has the localised hole. 70% of its orbital is on one Se. The Se's bond to Zn, of 2.38 Å, lengthens by 0.10 Å, and its 2 bonds to Mg, of 2.48 Å, lengthen by 0.10 Å. The Se moves 0.27 Å relative to those neighbours.", "At a charge of 0 it or the atoms near it can rearrange, but the best such structure that was found misses being stable by 0.13 eV where it comes nearest: one Se atom nearby moves 1.1 Å towards the site, and then has 1 Se at 2.43 Å and 2 Mg at 2.58 Å, while one other Se atom moves 0.7 Å.", "These energies put the crystal 32 meV per atom above its competing phases of other formulas, so it is taken as level with them, which narrows the chemical potentials' range or fixes them.", "At a charge of −1 the defect can capture an electron from the conduction-band bottom, which frees 1.16 eV. The atoms then move, by 4.2 amu^½ Å in mass-weighted distance, and give 0.45 eV to phonons, so the emission peaks at 0.70 eV. Of that relaxation, 0.10 eV is the correction for the cell's size, mostly for the ions' polarisation beyond it. The motion and its forces are only those within the cell. By the forces that set off that motion, the phonons' mean energy is 26 meV, and so the Huang–Rhys factor is 18. That makes the band 0.25 eV wide at half its height in the cold, and 0.37 eV at 300 K. The two states' parabolas cross 0.27 eV up, which is the classical barrier to capture without light. Any error in HSE06's gap passes into these energies. Stiff modes rule the phonons' mean energy, so the Huang–Rhys factor is a lower bound. In our tests in GaN, this method's emission peaks were 0.15 to 0.9 eV too low.", "These numbers aren't settled, and are only for information. Counted from the valence-band top, the runs put the level (+2/−1) at 0.55 eV.", "With the Fermi level less than 0.49 eV below the conduction-band bottom its energy is below zero, so it would form until it had pushed the Fermi level back.", "At a charge of +2 it has in effect become Se on Mg's site beside a vacancy of Se. No barrier to that change was calculated, so a plain vacancy may persist, with other levels. Only the nearest neighbours are listed, so longer bonds may be left out. HSE06 often makes so wide a gap too narrow, by a few tenths of an eV or, in the widest, by over 2 eV, so levels may lie further from one edge or both than is given, and one just inside the true gap may be missed. The edges' error also passes into the formation energies of charged states, and of those with a shallow or localised carrier.", "The remaining notes are on the crystal's structure and ground state.", "Another structure of this formula, one from Alexandria in space group Pna2_1, lies 8 meV per atom below the crystal."]}, "run_times": {"this_property": ["Our DFT code, r²SCAN single point, 2 runs (4 atoms): 5 s (108 k-points) and 8 s (500 k-points) on 4 vCPUs (AMD EPYC).", "Our DFT code, r²SCAN single point with band energies, 2 runs (4 atoms, 108 k-points): 4 s (bands at 3 k-points) and 6 s (bands at 68 k-points) on 4 vCPUs (AMD EPYC).", "Our DFT code, HSE06 single point (4 atoms, 108 k-points): 12 s on 16 vCPUs (AMD EPYC).", "Our DFT code, r²SCAN single point with band energies (4 atoms, 196 k-points, bands at 4 k-points): 4 s on 4 vCPUs (AMD EPYC).", "Our DFT code, r²SCAN DFPT Γ-point phonons, permittivity and Born charges with their ground state (4 atoms, 196 k-points, further k-points of its own for the field's response): 30 s on 4 vCPUs (AMD EPYC).", "pydefect, finite-size charge corrections, 56 runs: 2 to 5 s each on 4 vCPUs (AMD EPYC), summing to 2.5 min.", "Its runs, timed or not, include those on the perfect crystal, and any on an element, but not those behind its hull of competing phases."]}}